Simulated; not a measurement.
{"formula": "Co(H2PO2)Cl·H2O", "space_group": "Pbca", "property": "magnetic ordering temperature, exchange couplings and magnons", "method": {"name": "r²SCAN+U+rVV10 (U = 2.3 eV on Co) fit to collinear orders' energies, with a classical Monte Carlo", "program": "The DFT code and UppASD 6.0.2", "known_error": "On oxides and fluorides with a U it was mostly too low, and came within a quarter of the measured ordering temperature for 7 of 9 in our first test but only 1 of 11 in a second, where it gave 0.1 to 2 times the measured one, and it was far too high for a ferromagnetic iodide."}, "notes": ["These values belong to the calculated collinear order, which may well not be the real one, and another order would have others.", "The couplings are from the energies of collinear orders, with the relaxed crystal held. 18 runs were made, in cells of up to 160 atoms. The k-meshes have 6 to 12 points.", "The Curie–Weiss temperature is much rougher than an ordering temperature, and can have the wrong sign where couplings compete.", "A coupling's neighbours are the number of such pairs that an atom of its first site has, on average.", "With the same couplings, quantum spins S would have mean-field and Curie–Weiss temperatures (S + 1)/S times as large as these classical ones.", "With a U the couplings and magnons may still be too strong. Classical spins order too low, which can hide that in the temperature.", "The remaining notes are on the crystal's structure and ground state.", "In our tests on oxides, the gap in r²SCAN with a U missed measured ones by 0.5 eV on average, and was about as often too wide as too narrow.", "r²SCAN+U+rVV10 can choose the wrong magnetic order, or give one to a crystal that really has none."], "caution": "Some of these results are doubtful; see the notes after them.", "structure": {"cell": {"a": 7.392, "b": 12.852, "c": 9.408}, "sites": [["Co", "8c", 0.1164, 0, 0.145], ["H", "8c", 0.0707, 0.5885, 0.0775], ["H", "8c", 0.1364, 0.7154, 0.284], ["H", "8c", 0.1989, 0.5902, 0.9407], ["H", "8c", 0.202, 0.2265, 0.4854], ["P", "8c", 0.2262, 0.656, 0.387], ["O", "8c", 0.0835, 0.5891, 0.4619], ["O", "8c", 0.118, 0.0958, 0.3205], ["O", "8c", 0.1965, 0.594, 0.0438], ["Cl", "8c", 0.1235, 0.1042, 0.7355]], "relaxed_in": "r²SCAN+U+rVV10 (U = 2.3 eV on Co)", "starting_structure": "a measured one from the Crystallography Open Database"}, "values": {"neel_temperature_K": 4.9, "mean_field_temperature_K": 15, "curie_weiss_temperature_K": -8.4, "model_keeps_the_order": true, "magnon_bandwidth_meV": 3.1, "fastest_magnon_speed_km_per_s": 0.9, "mean_spins_with_what_they_induce_μB": {"Co": 3.0}, "chief_couplings": [{"pair": "Co–Co", "distance_Å": 3.23, "neighbours": 1, "spins": "parallel", "J_meV": 1.1}, {"pair": "Co–Co", "distance_Å": 4.19, "neighbours": 2, "spins": "opposed", "J_meV": -1.44}, {"pair": "Co–Co", "distance_Å": 5.1, "neighbours": 2, "spins": "opposed", "J_meV": -0.06}, {"pair": "Co–Co", "distance_Å": 7.39, "neighbours": 2, "spins": "parallel", "J_meV": -0.13}]}, "ground_state": {"method": "r²SCAN+U+rVV10", "program": "dft", "energy_above_hull_meV_per_atom": 15, "magnetic_order": "antiferromagnetic"}, "notes_on_the_results": {"notes": ["They are fitted to E = −Σ J e·e over pairs of unit vectors, so a positive J favours parallel spins. There are 9 couplings, out to 7.4 Å, which take in those of longer bonds. Of the couplings, 5 are too small to tell from none, and taken as none. The fit misses the energies by 0.09 meV per spin, where those energies span 4.1 meV per spin. With only 7 of the couplings it misses by 0.12, so the others may be standing in for something else, and the results are rough.", "All of one atom's couplings add up to: Co +3.84 meV. In such a sum each counts as positive where it favours this order. In the model, parallel spins lie 3.0 meV per spin above this order, with the structure held.", "In the model this order is stable against every small turn, so no spiral, canting or other order lies lower.", "In one direction its order has next to no stiffness, since its layers or chains are hardly coupled or since couplings cancel, and a lone layer or chain of such spins never quite orders. So the Monte Carlo's figure is only an estimate: the temperature at which the order spreads across the finite sample that was simulated, or across one of its layers. Whether and where the real crystal orders would depend on its anisotropy and on quantum fluctuations, which are left out.", "The magnons are from linear spin-wave theory without anisotropy. The long waves' speed in the slowest direction couldn't be settled.", "The remaining notes are on the crystal's structure and ground state.", "The lowest calculated mixture of competing phases rests on the fitted energy of Co, with which that metal's compounds are usually off by 0.1 eV for each of its atoms, and seldom by over 0.3. Alloys and other metal-rich compounds of Co are left out in r²SCAN+U+rVV10, and one of them might lower the mixture."]}, "run_times": {"this_property": ["r²SCAN+U+rVV10 single point, 18 runs (spin-polarised): from 16 s (80 atoms, 12 k-points) to 2.8 min (160 atoms, 9 k-points) on 16 vCPUs, summing to 22 min.", "UppASD, classical Heisenberg Monte Carlo temperature scan with the model's ground state and spin waves (8 spins and 28 couplings per cell, supercells of some thousands of spins): 45 s on 16 vCPUs (AMD EPYC).", "Together these used 6.1 vCPU-hours."]}}